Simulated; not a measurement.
{"formula": "Na10Be4Si4O17", "space_group": "P-43m", "property": "relaxed structure and formation energy", "method": {"name": "r²SCAN", "program": "dft", "known_error": "On oxides and halides in our tests, it missed measured formation enthalpies by 0.07 eV per atom and volumes by 1% on average. Its competing phases and elements may have used any of our builds. Put on one zero, their energies agreed within 0.13 meV per atom in nine of ten, but about one magnetic run in fifty ended in another state."}, "notes": ["The hull is built from a list of measured and predicted phases of these elements, in the same method. Most of those were relaxed by a learned potential and then loosely by DFT, which in a few left the potential's cell as it was.", "A label such as Na1 counts that element's sites, in the structure's order.", "The formation energy is relative to bcc Na, hcp Be, diamond Si and O₂ molecules.", "Our list of phases has no other structure of this formula, so none was compared.", "The gap in r²SCAN is typically 20 to 30% too narrow, by our tests."], "caution": "Some of these results are doubtful; see the notes after them.", "structure": {"cell": {"a": 7.254}, "sites": [["Na", "3c", 0, 0.5, 0.5], ["Na", "3d", 0.5, 0, 0], ["Na", "4e", 0.3403, 0.3403, 0.3403], ["Be", "4e", 0.1331, 0.1331, 0.1331], ["Si", "4e", 0.7794, 0.7794, 0.7794], ["O", "1a", 0, 0, 0], ["O", "4e", 0.6526, 0.6526, 0.6526], ["O", "12i", 0.2612, 0.2612, 0.0001]], "relaxed_in": "r²SCAN", "before_relaxation": {"source": "a calculated one from the Materials Project", "space_group": "P-43m", "cell": {"a": 7.35}, "sites": [["Na", "3c", 0, 0.5, 0.5], ["Na", "3d", 0.5, 0, 0], ["Na", "4e", 0.3408, 0.3408, 0.3408], ["Be", "4e", 0.1325, 0.1325, 0.1325], ["Si", "4e", 0.7802, 0.7802, 0.7802], ["O", "1a", 0, 0, 0], ["O", "4e", 0.6537, 0.6537, 0.6537], ["O", "12i", 0.2604, 0.2604, 0.0002]]}}, "values": {"formation_energy_eV_per_atom": -2.591, "energy_above_hull_meV_per_atom": 3, "cohesive_energy_eV_per_atom": 5.25, "band_gap_eV": 4.88, "gap_is_direct": false, "least_direct_gap_eV": 5.3, "density_g_per_cm3": 2.83, "volume_Å3_per_atom": 10.9, "magnetic_order": "none", "dimensions_of_bonding": 3, "is_polar": false, "nearest_neighbours_Å": {"Si–O": 1.59, "Be–O": 1.63, "Na–O": 2.27}, "neighbours": {"Na1": "8 O (4 at 2.45 and 4 at 2.97 Å) and 4 Na at 2.96 Å", "Na2": "8 O at 2.57 Å [distorted NaO₈ cube]", "Na3": "6 O (3 at 2.27 and 3 at 2.60 Å) and 1 Be at 2.60 Å", "Be": "4 O (3 at 1.63 and 1 at 1.67 Å) [BeO₄ tetrahedron]", "Si": "4 O (1 at 1.59 and 3 at 1.65 Å) [SiO₄ tetrahedron]", "O1": "4 Be at 1.67 Å", "O2": "1 Si at 1.59 Å and 6 Na (3 at 2.27 and 3 at 2.97 Å)", "O3": "1 Be at 1.63 Å, 1 Si at 1.65 Å and 4 Na (1 at 2.45, 2 at 2.57 and 1 at 2.60 Å)"}, "shortest_distances_of_other_pairs_Å": {"Be–Si": 2.72, "Be–Be": 2.73, "Na–Si": 3.04}, "lowest_mixture_of_other_formulas": [{"formula": "Na2BeSiO4", "space_group": "P2_1/c", "share_of_atoms": 0.686, "formation_energy_eV_per_atom": -2.679, "structure_is_from": "the Materials Project"}, {"formula": "Na4SiO4", "space_group": "P-1", "share_of_atoms": 0.257, "formation_energy_eV_per_atom": -2.278, "structure_is_from": "the Materials Project"}, {"formula": "BeO", "space_group": "P6_3mc", "share_of_atoms": 0.057, "formation_energy_eV_per_atom": -2.978, "structure_is_from": "the Materials Project"}], "energy_above_that_mixture_meV_per_atom": 3}, "notes_on_the_results": {"notes": ["A learned potential took the relaxation's first steps, and DFT finished it. Its relaxation looked for no distortion of lower symmetry, except any that an order of spins or orbitals brings. A separate calculation of its harmonic phonons, in the same method, gave an imaginary mode. That may mean that the crystal would distort at 0 K. These values are for the structure as given.", "Through its 8 O, Na1 shares faces with 4 Na, edges with 4 Na and 4 Si, and corners with 12 Na and 4 Be. Through its 8 O, Na2 shares edges with 8 Na, 4 Be and 4 Si, and corners with 8 Na. Through its 6 O, Na3 shares faces with 3 Na and 1 Be, edges with 6 Na, and corners with 3 Na (Na–O–Na 150°) and 6 Si. Through its 4 O, Be shares a face with 1 Na, edges with 3 Na, and corners with 3 Na, 3 Be (Be–O–Be 109°) and 3 Si. Through its 4 O, Si shares edges with 6 Na, and corners with 6 Na and 3 Be.", "The relaxed crystal is itself among the listed phases, one from the Materials Project, and the Materials Project or the COD lists a sample in its space group.", "No moments survive from a start with parallel spins.", "The band gap is indirect, from R to Γ. The least direct gap lies at Γ."]}, "run_times": {"relaxation_and_ground_state": ["The learned potential PET-MAD, first guess at the structure, which DFT may not use (35 atoms): 15 s on 4 vCPUs (Intel Xeon).", "r²SCAN single point, 2 runs (35 atoms): 22 s (5×5×5 k-mesh) and 26 s (32 k-points, spin-polarised) on 4 vCPUs (AMD EPYC).", "r²SCAN relaxation (35 atoms, 32 k-points, 3 steps): 8 s on 16 vCPUs (AMD EPYC).", "r²SCAN single point with band energies (35 atoms, 32 k-points, bands at 15 k-points): 9 s on 16 vCPUs (AMD EPYC).", "r²SCAN single point with band energies (35 atoms, 32 k-points, bands at 4 k-points): 16 s on 4 vCPUs (AMD EPYC).", "Together these used 9.8 vCPU-minutes."]}}